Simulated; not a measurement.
{"formula": "Ba2Rh3Bi4", "space_group": "Fmmm", "property": "relaxed structure and formation energy", "method": {"name": "r²SCAN+rVV10", "program": "our DFT code", "known_error": "On compounds with a large volume per atom in our tests, it missed measured formation enthalpies by 0.06 eV per atom and volumes by 1.7% on average. Its competing phases and elements may have used any of our builds. Put on one zero, their energies agreed within 0.13 meV per atom in nine of ten, but about one magnetic run in fifty ended in another state."}, "notes": ["A learned potential took the relaxation's first steps, and DFT finished it. No distortion of lower symmetry was looked for, except any that an order of spins or orbitals brings, so the crystal may be unstable against one.", "The hull is built from a list of measured and predicted phases of these elements, in the same method. Most of those were relaxed by a learned potential and then loosely by DFT, which in a few left the potential's cell as it was.", "In our tests the cohesive energies of 22 transition metals missed by 0.4 eV per atom on average, and a compound carries its elements' errors in proportion.", "Without spin–orbit coupling, which lowers free atoms of Tl, Pb, Bi and Po, the cohesive energy is too high.", "The states at the Fermi level are averaged over about 0.1 eV.", "A label such as Rh1 counts that element's sites, in the structure's order.", "The formation energy is relative to bcc Ba, fcc Rh and rhombohedral Bi.", "Our list of phases has no other structure of this formula, so none was compared.", "The magnetic orders were compared without spin–orbit coupling, which is strong on Rh, and can change which is lowest."], "caution": "Some of these results are doubtful; see the notes after them.", "values": {"formation_energy_eV_per_atom": -0.518, "energy_above_hull_meV_per_atom": 83, "cohesive_energy_eV_per_atom": 4.09, "band_gap_eV": 0.0, "states_at_fermi_level_per_eV_per_atom": 0.49, "unenhanced_sommerfeld_coefficient_mJ_per_K2_per_mol_of_atoms": 1.15, "density_g_per_cm3": 9.72, "volume_Å3_per_atom": 26.94, "magnetic_order": "ferromagnetic", "kind_of_order_is_decided_in_this_method": false, "net_moment_μB_per_formula_unit": 0.78, "formation_energy_with_spin_orbit_eV_per_atom": -0.504, "band_gap_with_spin_orbit_eV": 0.0, "states_at_fermi_level_with_spin_orbit_per_eV_per_atom": 0.51, "dimensions_of_bonding": 3, "is_polar": false, "nearest_neighbours_Å": {"Rh–Bi": 2.71, "Ba–Bi": 3.59}, "neighbours": {"Ba": "8 Bi (4 at 3.59, 2 at 3.70 and 2 at 3.72 Å), 6 Rh (2 at 3.60 and 4 at 3.64 Å) and 1 Ba at 3.63 Å", "Rh1": "4 Bi at 2.71 Å, 4 Rh at 3.15 Å and 4 Ba at 3.60 Å", "Rh2": "4 Bi at 2.73 Å, 4 Rh (2 at 3.11 and 2 at 3.15 Å) and 4 Ba at 3.64 Å", "Bi": "3 Rh (1 at 2.71 and 2 at 2.73 Å), 4 Bi (2 at 3.59 and 2 at 3.64 Å) and 4 Ba (2 at 3.59, 1 at 3.70 and 1 at 3.72 Å)"}, "lowest_mixture_of_other_formulas": [{"formula": "BaRhBi2", "space_group": "Cmcm", "share_of_atoms": 0.889, "formation_energy_eV_per_atom": -0.675, "structure_is_from": "Alexandria"}, {"formula": "Rh", "share_of_atoms": 0.111}], "energy_above_that_mixture_meV_per_atom": 83}, "structure": {"cell": {"a": 6.213, "b": 10.982, "c": 14.216}, "sites": [["Ba", "8i", 0, 0, 0.3722], ["Rh", "4a", 0, 0, 0], ["Rh", "8e", 0.25, 0.25, 0], ["Bi", "16m", 0, 0.1634, 0.1429]], "relaxed_in": "r²SCAN+rVV10", "before_relaxation": {"source": "a calculated one from the Alexandria database", "space_group": "Fmmm", "cell": {"a": 6.3, "b": 11.067, "c": 14.382}, "sites": [["Ba", "8i", 0, 0, 0.3727], ["Rh", "4a", 0, 0, 0], ["Rh", "8e", 0.25, 0.25, 0], ["Bi", "16m", 0, 0.1639, 0.1436]]}}, "notes_on_the_results": {"notes": ["The values with spin–orbit coupling rest on a further run, with no atom moved and the spins started along c. All the others leave it out. In our tests on six compounds, our DFT code and VASP differed by 0.01 eV per atom on average in the coupling's effect on the formation energy. The coupling's change in the states at the Fermi level is only rough, above all near a band's edge, since its tetrahedra aren't corrected for the bands' curvature.", "Another state ties with parallel spins, which are shown by convention.", "The magnetic order is undecided, since the lowest states are too close to rank with confidence. DFT often gives a metal weak moments that the real one lacks, so this one's may not be real.", "Spin–orbit coupling takes its largest spin moment from 0.36 to 0.24 μB."]}, "run_times": {"relaxation_and_ground_state": ["The learned potential PET-MAD, first guess at the structure, which DFT may not use (9 atoms): 16 s on 4 vCPUs (Intel Xeon).", "Our DFT code, r²SCAN+rVV10 single point, 2 runs (9 atoms): 9 s (160 k-points, light settings) and 11 s (45 k-points, spin-polarised) on 4 vCPUs (AMD EPYC).", "Our DFT code, r²SCAN+rVV10 single point, 14 runs (spin-polarised): from 6 s (18 atoms, 80 k-points, light settings) to 78 s (36 atoms, 48 k-points, light settings) on 16 vCPUs, summing to 4.4 min.", "Our DFT code, r²SCAN+rVV10 relaxation, 2 runs (spin-polarised): 24 s (9 atoms, 160 k-points, 7 steps) and 49 s (18 atoms, 240 k-points, 5 steps) on 16 vCPUs (AMD EPYC).", "Our DFT code, r²SCAN+rVV10 single point with band energies (9 atoms, 480 k-points, bands at 160 k-points, spin-polarised): 35 s on 16 vCPUs (AMD EPYC).", "Our DFT code, r²SCAN+rVV10 single point with density of states (9 atoms, 5×5×5 k-mesh, 10×10×10 k-mesh for the density of states, spin-polarised): 18 s on 16 vCPUs (AMD EPYC).", "Our DFT code, r²SCAN+rVV10+SOC single point with density of states (9 atoms, 5×5×5 k-mesh, 10×10×10 k-mesh for the density of states): 61 s on 16 vCPUs (AMD EPYC).", "Together these used 2.0 vCPU-hours."]}}